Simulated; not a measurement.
{"formula": "In8IrO8", "space_group": "Fm-3m", "property": "optical response and colour of a metal", "method": {"name": "r²SCAN", "program": "dft", "known_error": "In our tests on 21 metals, its reflectance near 633 nm missed the measured one by 4 percentage points in the median, but by 19 to 28 in copper, TiN and AuAl₂, and in an earlier test by 38 in VN."}, "notes": ["The spectrum is that of independent particles, without local fields or spin–orbit coupling. The free electrons' damping isn't calculated, but taken as 0.1 eV. The transitions between bands are smeared by 0.1 eV, and their lifetimes, which would smooth peaks and dips, are left out.", "A reflectance is a flat surface's at normal incidence, and the colour is that of its mirror reflection in daylight. They and ε are means over polarisations. The film is free-standing and has that mean ε, and the sunlight is AM1.5G. The sphere is far smaller than the wavelength, and a value for a range is a mean over photon energy. The dip is the lowest clear local minimum from 390 to 750 nm, and its place is only rough.", "These are the figures of the magnetic order that is given, and can change much with that order. The plasma energy and colour can be far off if the moments are false.", "The lowest plasmon is taken as the first energy at which ε₁ rises through zero with an ε₂ under 2, or under 5 if that zero is sharp. The strongest peak of energy loss can lie far higher. Over 8 eV ε₁ often grazes zero, so the plasmon can be many eV wide, and another zero could have counted. Its energy hasn't been tested against measurement.", "The remaining notes are on the crystal's structure and ground state.", "Without a U, r²SCAN can turn an insulating oxide or halide with moments into a metal.", "r²SCAN can give a metal moments that are too large, or that the real one lacks, and can choose the wrong order."], "values": {"unscreened_plasma_energy_of_free_electrons_eV": 1.01, "lowest_plasmon_eV": 13.57, "interband_onset_eV": null, "reflectance_percent": {"450 nm": 27, "550 nm": 19, "633 nm": 15, "650 nm": 16}, "permittivity_at_633_nm": {"ε1": 4.4, "ε2": 1.7}, "dip_in_reflectance": {"wavelength_nm": 630, "reflectance_percent": 15}, "interband_ε2": {"0.5 eV": 4.5, "0.75 eV": 8.1, "1 eV": 6.1, "1.25 eV": 2.1, "1.5 eV": 0.56, "2 eV": 1.4, "3 eV": 5.1, "5 eV": 2.6}, "colour_CIELAB": {"L*": 51, "a*": -1, "b*": -14, "C*": 14}, "sunlight_absorbed_by_an_opaque_piece_percent": 78, "daylight_through_a_10_nm_film_percent": 81, "absorption_of_a_small_sphere_in_water_um2_per_um3": {"400 to 700 nm": 6.5, "700 to 1350 nm": 6.2}, "mean_interband_ε2_from_800_to_2500_nm": 4.8}, "structure": {"cell": {"a": 10.26}, "sites": [["In", "8c", 0.25, 0.25, 0.25], ["In", "24e", 0.2557, 0, 0], ["Ir", "4a", 0, 0, 0], ["O", "32f", 0.3662, 0.3662, 0.3662]], "relaxed_in": "r²SCAN", "starting_structure": "a guess, made by putting other elements into another crystal's structure, and relaxing or resizing it with learned potentials"}, "ground_state": {"method": "r²SCAN", "program": "dft", "energy_above_hull_meV_per_atom": 47, "magnetic_order": "ferromagnetic", "kind_of_order_is_decided_in_this_method": false}, "notes_on_the_results": {"notes": ["The mean ε₁ first rises through zero at 0.35 eV, but with an ε₂ of 6.6 that is too damped to count as a plasmon. The lowest zero that is sharp, or has little loss, is the plasmon at 13.57 eV.", "Up to 8 eV, the mean ε₂ of the transitions between bands has local peaks of 11 at 0.8 eV, 3.4 at 1.8 eV, 5.7 at 3.5 eV and 6.1 at 6.6 eV. It is already over 1 at 0.3 eV, the lowest energy that is looked at, so no onset is given. But it falls under 1 higher up. Counting only energies below 5 eV, it stays there longest from 1.33 eV, and that stretch ends at 1.58 eV. A clear window, in which it stays under 1 just above the plasmon, is looked for only where the plasmon lies under 5 eV.", "Between 0.5 and 5 eV, a small sphere of it in water absorbs with its most prominent peak at 4.20 eV, where its cross-section for each volume is 34 μm² per μm³ and ε is 2.7 + 4.3i. The sphere's plasmon needs ε₁ near −3.5 and a small ε₂.", "The remaining notes are on the crystal's structure and ground state.", "The ground state's Fermi level lies less than 0.1 eV below a gap of about 1.0 eV, with 1 hole between them for every 17 atoms."]}, "run_times": {"this_property": ["r²SCAN single point with independent-particle optics (17 atoms, 7×7×7 k-mesh, 86 empty bands, spin-polarised): 5.2 min on 16 vCPUs (AMD EPYC)."]}}